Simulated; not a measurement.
{"formula": "La4Ni2In5", "space_group": "P2/m", "property": "orbital make-up of the electronic states", "method": {"name": "r²SCAN, with Löwdin's projections of the states", "program": "our DFT code", "known_error": "In our tests on 61 crystals, our DFT code and VASP agreed within 0.05 eV on a centre and 1 point on a share nine times in ten, but another choice of orbitals often changes a share by 10 to 60% of itself, and typically moves a centre by 0.1 eV, or by 0.3 for an early metal's d and 0.7 for a metal's p."}, "notes": ["Our DFT code projects the states on free atoms' orbitals, made orthogonal by Löwdin's method, and our own script averages over energy, so counts and shares are approximate.", "A shell's centre is the mean energy of the middle 80% of its filled states, over all its element's atoms, and its marks are the means around their 10% and 90% points. Its count includes its share of the bonds, so a formally empty shell has one too.", "Energies are from the Fermi level, and states are counted down to −12 eV, or −17 for La 5d, In 5s and In 5p. A shell may have gaps between its marks, so its centre is a mean and needn't be a level. Weight in a distant band can pull a mark far out, and the centre too.", "Densities of states are of both spins, and are converged to about 5%, except beside narrow peaks and in dips. Those at the Fermi level are averaged over about 0.1 eV, so beside a steep edge they take in its tail.", "The rest of the states lies in shells that aren't named, such as most elements' outer s, or in no orbital, as between the atoms. Most metals' empty p shells aren't projected on, so their neighbours' counts and shares take in part of that weight.", "The d shell of La is wide enough to take in part of the neighbours' states, so its weight in the filled states and at the Fermi level can be too high.", "The f shell of La is empty in the free atom, so its count is mixed in from other states, and its weight in the filled states and at the Fermi level depends much on the projection.", "These states are calculated without spin–orbit coupling, which would split In 5p."], "values": {"filled_shells": {"La 5d": {"electrons_per_atom": 2.3, "centre_eV": -2.01, "lower_mark_eV": -5.0, "upper_mark_eV": -0.3}, "La 4f": {"electrons_per_atom": 0.2, "centre_eV": -1.29, "lower_mark_eV": -3.1, "upper_mark_eV": -0.2}, "Ni 3d": {"electrons_per_atom": 8.9, "centre_eV": -1.8, "lower_mark_eV": -2.4, "upper_mark_eV": -1.1}, "In 5s": {"electrons_per_atom": 1.2, "centre_eV": -5.33, "lower_mark_eV": -7.3, "upper_mark_eV": -2.5}, "In 5p": {"electrons_per_atom": 1.9, "centre_eV": -2.0, "lower_mark_eV": -5.7, "upper_mark_eV": -0.4}}, "states_at_the_fermi_level_per_eV_per_atom": 0.72, "mean_states_per_eV_per_atom_in_ranges_from_the_fermi_level": {"−1.5 to 0 eV": 0.83, "−0.3 to 0 eV": 0.66, "0 to 0.3 eV": 0.75, "0 to 1.5 eV": 0.67}, "shares_at_the_fermi_level_percent": {"La 5d": 45, "In 5p": 31, "Ni 3d": 7, "La 4f": 5, "In 5s": 3, "the rest": 9}, "states_at_the_fermi_level_per_eV_per_atom_of_its_element": {"La 5d": 0.9, "La 4f": 0.1, "Ni 3d": 0.29, "In 5s": 0.044, "In 5p": 0.49}}, "structure": {"cell": {"a": 7.865, "b": 3.745, "c": 9.914, "beta": 95.02}, "sites": [["La", "2m", 0.2743, 0, 0.5533], ["La", "2m", 0.3356, 0, 0.1491], ["Ni", "2n", 0.4292, 0.5, 0.3709], ["In", "1b", 0, 0.5, 0], ["In", "2n", 0.0504, 0.5, 0.3118], ["In", "2n", 0.3084, 0.5, 0.8442]], "relaxed_in": "r²SCAN", "starting_structure": "a calculated one from the Alexandria database"}, "ground_state": {"method": "r²SCAN", "program": "our DFT code", "energy_above_hull_meV_per_atom": 110, "magnetic_order": "none"}, "notes_on_the_results": {"notes": ["Within 1.5 eV of the Fermi level the density of states, per eV and atom and averaged over about 0.1 eV, is highest (1.67) at the lower end of that range. Within 1.5 eV of the Fermi level it is lowest (0.58) at +1.30 eV."]}, "run_times": {"this_property": ["Our DFT code, r²SCAN single point with density of states (11 atoms, 200 k-points, 1,134-point k-mesh for the density of states): 1.8 min on 16 vCPUs (Intel Xeon)."]}}